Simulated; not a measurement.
{"material": "amorphous Ta₅₀Al₅₀", "nominal_atomic_percent": {"Al": 50, "Ta": 50}, "how_its_cells_were_made": "The learned potential PET-MAD-S 1.6 cooled 6 melts of about 100 atoms (starting temperature 2800 to 3100 K) at 31 to 290 K/ps, with its pressure corrected to DFT's, to 45% of their starting temperature, and then to 300 K in a few ps. VASP, in r²SCAN at one k-point, without spin, then relaxed each glass's atoms and volume at 0 K. So fast a quench leaves more disorder than a real glass has, and the composition may really crystallise or unmix.", "cell": "Number 4 of 6. One cell's values scatter about the glass's.", "atoms_in_the_cell": {"Al": 50, "Ta": 50}, "structure": {"method": "A learned potential's quench, relaxed in r²SCAN by VASP.", "cubic_cell_side_angstrom": 11.932, "positions_angstrom": {"Al": [[10.25, 11.22, 6.64], [5.57, 3.84, 6.76], [9.84, 7.19, 0.45], [8.4, 0.15, 10.88], [2.35, 9.95, 6.96], [10.57, 1.49, 8.31], [4.02, 1.72, 10.64], [8.98, 6.61, 6.06], [9.48, 9.99, 0.25], [1.82, 4.99, 8.83], [9.01, 4.52, 2.36], [8.23, 0.01, 8.3], [10.75, 9.14, 2.43], [8.03, 2.23, 6.88], [2.2, 7.39, 8.03], [3.76, 6.82, 3.87], [2.9, 10.25, 11.16], [5.52, 11.34, 10.27], [11.42, 1.4, 5.5], [0.88, 1.01, 3.23], [6.37, 10.24, 7.77], [1.51, 2.22, 9.94], [4.31, 2.92, 1.2], [0.59, 4.02, 11.79], [10.74, 4.59, 4.3], [7.34, 7.73, 0.71], [1.85, 6.25, 0.9], [6.82, 7.56, 8.07], [3.23, 8.56, 1.48], [0.59, 11.72, 7.9], [9.99, 4.42, 11.76], [3.64, 3.2, 8.51], [6.85, 8.96, 5.26], [0.74, 11.6, 10.93], [8.88, 9.29, 7.77], [9.51, 9.34, 5.11], [1.35, 5.68, 3.95], [3.7, 2.12, 6.14], [6.48, 5.7, 2.86], [5.76, 6.75, 10.53], [7.55, 0.52, 2.84], [5.61, 11.02, 3.52], [10.16, 6.31, 8.29], [5.13, 8.87, 11.77], [10.22, 8.4, 9.98], [1.12, 8.15, 2.84], [2.04, 0.31, 5.6], [11.2, 0.17, 1.16], [4.21, 11.67, 1.12], [7.3, 4.43, 0.21]], "Ta": [[0.23, 5.63, 6.61], [3.03, 5.18, 6.18], [2.94, 7.32, 10.67], [4.57, 5.98, 1.06], [11.19, 3.98, 9.27], [5.73, 1.34, 8.15], [11.24, 2.91, 2.01], [0.09, 6.48, 10.47], [8.11, 9.8, 2.89], [0.32, 10.19, 4.72], [1.5, 3.11, 4.81], [1.48, 10.72, 1.89], [6.1, 6.3, 5.61], [3.66, 1.28, 3.45], [6.84, 10.73, 0.71], [7.71, 11.54, 5.52], [7.49, 9.28, 10.2], [5.78, 3.94, 9.96], [4.67, 11.35, 6.07], [6.37, 1.64, 11.83], [10.48, 10.97, 9.55], [1.71, 7.81, 5.46], [4.33, 9.05, 9.03], [10.22, 3.68, 6.73], [7.75, 4.9, 7.92], [10.93, 1.82, 11.06], [10.14, 11.75, 3.66], [1.02, 9.43, 9.41], [3.19, 0.2, 8.47], [3.17, 9.87, 4.06], [11.43, 5.86, 1.99], [6.66, 3.04, 2.47], [8.83, 2.0, 1.0], [1.81, 1.54, 0.64], [8.68, 7.11, 3.37], [8.52, 2.81, 9.82], [4.57, 4.0, 4.04], [0.46, 8.71, 0.11], [2.01, 3.77, 2.21], [8.42, 6.2, 10.27], [1.14, 2.63, 7.36], [9.14, 2.25, 4.2], [11.17, 7.33, 4.53], [3.22, 4.45, 11.12], [11.47, 8.6, 7.18], [4.58, 5.95, 8.29], [4.4, 8.21, 6.34], [7.7, 4.32, 4.92], [5.71, 8.32, 2.81], [6.12, 1.75, 4.93]]}}, "density": {"method": "The volume that VASP's r²SCAN gave after the learned potential's quench.", "known_error": "Against 31 measured amorphous metals it was 3% high on average, and its root-mean-square error in a change was 9%.", "g_per_cm3": 10.2}, "resistivity": {"method": "Calculated by the Kubo–Greenwood formula, in r²SCAN without spin, by our plane-wave PAW DFT code, at 500 eV on a shifted 3×3×3 mesh. The formula's delta function is broadened to a half-width of 0.1 eV at 1/e of its height. The conductivity is averaged over the axes. The structure is VASP's relaxed one, with no thermal motion, so the temperature enters only by the Fermi function. Spin–orbit coupling, localisation beyond the cell, and a real sample's impurities, voids and surfaces are left out.", "known_error": "It narrowly missed our bar on 93 measured amorphous metals with under 40% of Mn, Fe and Co. It was about 10% low on average, and the root-mean-square error of the logarithm was 26% (32% among films), against 53% for one constant. By a split made afterwards, the 71 that are based on transition metals give 21% against 28%, with 83% of clearly different pairs in the right order, where our bar is 85%. All ten that measure over 300 µΩ cm came out at 0.4 to 0.7 of that. Only one of the 93 held nitrogen, and none was a boride or phosphide of an early transition metal.", "cautions": ["Some of these results are doubtful; see the notes after them."], "at_300_k_microohm_cm": 204.0, "at_other_broadenings_microohm_cm": {"0.05 eV": 226.0, "0.2 eV": 190.0, "0.4 eV": 181.0}, "notes_on_the_results": {"cautions": ["In this cell, the program found no broadening at which the conductivity is level at 300 K.", "The ten checked alloys that were calculated at over 200 µΩ cm came out at 0.5 to 1.4 of their measured values, and mostly too low."]}}, "density_of_states": {"method": "Our sums over the same levels, in r²SCAN without spin, by our plane-wave PAW DFT code, each broadened by exp(−x²/s²) with s = 0.15 eV, and counting both spins.", "known_error": "It wasn't checked against measurements. A measured Sommerfeld coefficient is larger than the bare one, by the electrons' coupling to vibrations and spins.", "at_the_fermi_level_per_ev_and_atom": 0.51}, "run_times": ["r²SCAN ground state and Kubo–Greenwood sums in our DFT code (100 atoms): 186 s on 16 vCPUs (AMD EPYC)."]}